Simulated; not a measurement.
{"formula": "CePuPt2As2", "space_group": "P-3m1", "property": "magnetic ground state among collinear orders", "method": {"name": "r²SCAN", "program": "dft", "known_error": "On compounds of Ce, Yb and the actinides in our tests, it told rightly whether a magnet has a net moment or is an antiferromagnet in 29 of 41, and gave moments to 30 of 43 that have no magnetic order."}, "notes": ["The moments are spins alone, and a site's is that within a sphere whose radius is about 0.4 of its atom's shortest bond.", "The values with spin–orbit coupling rest on a further run, with no atom moved and the spins started along c. All the others leave it out. A small change in Ce's spin doesn't show that the coupling matters little.", "r²SCAN leaves the 4f electron of trivalent Ce at the Fermi level, which can make an insulator a metal. A partly filled 4f shell has several states in r²SCAN, and a calculation can end in one that is up to 0.1 eV per atom above the lowest.", "A partly filled 5f shell has several states in r²SCAN, and a calculation can end in one that is up to 0.1 eV per atom above the lowest, with another gap and another ranking of the magnetic orders. In our tests, r²SCAN's volumes for metals with moments on plutonium ran from 6% too small to 10% too large.", "The moments on plutonium are the spins alone, without the orbital moment, which opposes the spin and is usually as large or larger. The real moments on plutonium, and their order, may be quite different, and in many such metals they vanish. With five 5f electrons plutonium's real moment is about 1 μB at most, and with six it is zero, so a larger spin here doesn't mean a larger real moment.", "DFT can miss strong correlation in the 5f bands of plutonium, so the real states at the Fermi level may be quite different.", "r²SCAN can give a metal moments that are too large, or that the real one lacks, and can choose the wrong order.", "The moment on Ce is the spin alone, without the orbital moment, which opposes the spin and is usually larger."], "caution": "Some of these results are doubtful; see the notes after them.", "structure": {"cell": {"a": 4.327, "c": 7.945}, "sites": [["Ce", "1a", 0, 0, 0], ["Pu", "1b", 0, 0, 0.5], ["Pt", "2d", "1/3", "2/3", 0.2497], ["As", "2d", "1/3", "2/3", 0.7407]], "relaxed_in": "r²SCAN", "starting_structure": "a calculated one from the Alexandria database"}, "values": {"magnetic_order": "antiferromagnetic", "kind_of_order_is_decided_in_this_method": false, "net_moment_μB_per_formula_unit": 0.0, "site_moments_μB": {"Ce": [0.98, -0.98], "Pu": [4.97, -4.97]}, "with_spin_orbit": {"sizes_of_spin_moments_μB": {"Ce": 0.96, "Pu": 4.77}}, "without_it_on_the_same_k_points": {"sizes_of_spin_moments_μB": {"Ce": 0.98, "Pu": 4.97}}, "list_of_orders": [{"order": "the ground state's order (spins opposed in 2/3 of the Pu–Pu pairs at 4.33 Å, 2/3 at 7.49 Å and none of the Ce–Pu pairs at 3.97 Å)", "energy_meV_per_magnetic_atom": -4.6}, {"order": "spins opposed in 2/3 of the Pu–Pu pairs at 4.33 Å, 2/3 at 7.49 Å and half of the Ce–Pu pairs at 3.97 Å", "energy_meV_per_magnetic_atom": -3.3}, {"order": "spins opposed in 2/3 of the Pu–Pu pairs at 4.33 Å, 1/3 at 7.49 Å and none of the Ce–Pu pairs at 3.97 Å", "energy_meV_per_magnetic_atom": -3.1}, {"order": "parallel spins", "energy_meV_per_magnetic_atom": 0}, {"order": "Ce opposed to Pu (spins opposed in none of the Pu–Pu pairs at 4.33 Å, none at 7.49 Å and all of the Ce–Pu pairs at 3.97 Å)", "energy_meV_per_magnetic_atom": 8.4}]}, "ground_state": {"method": "r²SCAN", "program": "dft", "energy_above_hull_meV_per_atom": 0}, "notes_on_the_results": {"notes": ["By their coarse meshes of k-points, the list's energies can be several meV off.", "The magnetic order is undecided, since the lowest states are too close to rank with confidence. One of them has a net moment of 6.1 μB per formula unit, and the values are for another. Pu spins are opposed in 2/3 of the Pu–Pu pairs at 4.33 Å. Ce spins are opposed in 2/3 of the Ce–Ce pairs at 4.33 Å. The spins form alternating (100) layers, 3.7 Å apart.", "This is the lowest state found from seven collinear starts. The list's distances and energies, per Ce or Pu atom, are from rougher runs with fewer k-points, on the structure relaxed from parallel spins. With the full k-points, and relaxed only where that promised a gain, this state lies 2.2 meV per Ce or Pu atom below parallel spins. Relaxing this order promised next to no gain, so its structure is the one to which the parallel start relaxed. The list leaves out further states, from −0.8 up.", "Spin–orbit coupling takes the ground state's density of states at the Fermi level from 0.26 to 0.44 per eV per atom."]}}